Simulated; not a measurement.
{"fragment": "Cl", "formula": "Cl", "face": "CoSi₂(110)", "about": "Part of a network of reactions for the thermal atomic layer deposition of CoSi2 on itself. The slab was cut from the crystal at rev-vdW-DF2's lattice (a = 5.349 Å), and is 7.6 Å thick, with its lowest 60% of atoms held and Co and Si outermost. In rev-vdW-DF2 its surface energy is 16% above that of the lowest face that was tried, (111), at chemical potentials midway between those of the film's equilibria with its two neighbouring solids. In rev-vdW-DF2's tests of this slab with Cl, CO and an adatom, a finer k-mesh than the energies' moved an energy of adsorption by up to 0.03 eV (1.8%), a wider cell (where the site was the same) by 0.02 eV (1.3%), and more held layers by 0.03 eV (1.8%), where the percentages are of those energies' mean size.", "method": "Plane-wave PAW DFT. rev-vdW-DF2 made the structures and vibrations, from starts that learned potentials proposed, and r²SCAN+rVV10, optB88-vdW and RPBE are single points on those structures. optB88-vdW is close kin to rev-vdW-DF2, so their agreement shows little, and RPBE has no dispersion, so it binds large fragments too weakly. A star marks what is adsorbed. Each fragment is alone in its cell on a clean face, where a film that grows is crowded and rough. Energies are electronic, with no zero-point energy unless they say so. The slab is Co30Si60, with its lowest 54 atoms held, in a cell of 1.21 nm² by 22.5 Å, with a dipole correction. Its k-mesh is 2×2 shifted for structures and 3×3 shifted for energies, which are extrapolated from a Gaussian smearing of 0.2 eV. Each energy had a search for lower electronic states. rev-vdW-DF2's also tested for a magnet, and the other methods have spin only where it found one. Free molecules and solids were relaxed in rev-vdW-DF2 too, in cells and meshes of their own, and each method has one cutoff for them and the slab. Atoms count as bonded within 1.22 times the sum of their covalent radii plus 0.1 Å, and hollows of different stacking aren't told apart. Wavenumbers are with the slab held still, so by the reduced mass the stretch of a bond to one of its atoms is too low, by up to about half where that atom is much the lighter.", "search": "The learned potential PET-MAD relaxed 32 starts, which were made by docking it at random sites. Another learned potential relaxed 48 more starts. DFT relaxed 3 of the proposed structures.", "known_errors": ["Against 9 binding energies of H, O and small molecules on Ru, Rh and Ir, derived from measurements, the mean absolute error was 0.33 eV (29% of the mean size) in rev-vdW-DF2, 0.49 (43%) in r²SCAN+rVV10, 0.33 (29%) in optB88-vdW and 0.29 (25%) in RPBE. In rev-vdW-DF2, all of them were too strong. RPBE's error is mostly that of NH₃ and two alkanes, which it binds too weakly or not at all. In rev-vdW-DF2, 7 differences between them of over 0.2 eV (0.61 on average) were 25% off, and 100% had the right sign. So rev-vdW-DF2 missed our pass mark (0.2 eV and 25%, with differences under 50% off and 85% right in sign). Trends between faces are barely tested. No measured case had a halogen, a precursor or a large ligand, or was on Mo or a compound.", "A random 75 early fragments were searched again, about three times as hard and from another seed. In rev-vdW-DF2 that found a state over 0.1 eV lower (3% of a mean formation energy) in 6 of them, by at most 0.8 eV. The larger ones among them had had about 50 to 65 starts on PET-MAD, where later ones have 112."], "adsorption_energy_eV": {"reaction": "Cl(g) → Cl*", "unpaired_electrons_in_the_gas": 1, "rev-vdW-DF2": -3.38, "r²SCAN+rVV10": -3.52, "optB88-vdW": -3.34, "RPBE": -2.9, "range": "0.62 eV, 19% of their mean size (0.18 eV without RPBE)", "signs": "agree"}, "formation_energy_eV": {"reaction": "HCl(g) → Cl* + 0.5 H2(g)", "rev-vdW-DF2": -1.1, "r²SCAN+rVV10": -1.25, "optB88-vdW": -1.14, "RPBE": -0.7, "range": "0.55 eV, 53% of their mean size (0.15 eV without RPBE)", "signs": "agree"}, "desorption": {"about": "Whole, by detailed balance with an ideal gas, assuming that every collision sticks with no barrier, on 15 sites a nm². It may react sooner. The adsorbate's atoms vibrate harmonically on a rigid slab, with imaginary modes and those under 50 cm⁻¹ raised to that, which understates the entropy of what is loosely bound.", "°C": [200, 300, 400], "rev-vdW-DF2_zero_point_change_on_adsorbing_eV": 0.03, "free_energy_of_adsorption_at_10_Pa_eV": {"rev-vdW-DF2": [-2.38, -2.17, -1.97], "r²SCAN+rVV10": [-2.51, -2.31, -2.1], "optB88-vdW": [-2.34, -2.13, -1.93], "RPBE": [-1.9, -1.69, -1.49]}, "log10_rate_constant_per_s": {"rev-vdW-DF2": [-21.2, -15.0, -10.7], "r²SCAN+rVV10": [-22.6, -16.2, -11.7], "optB88-vdW": [-20.8, -14.7, -10.4], "RPBE": [-16.1, -10.8, -7.1], "range": [6.5, 5.4, 4.6], "range_without_RPBE": [1.8, 1.5, 1.3]}}, "in_rev-vdW-DF2": {"bonded": "Cl to 1 Co and 1 Si", "bonds_to_the_slab_Å": {"Cl1–Si(s)": [2.22], "Cl1–Co(s)": [2.39]}, "bader_charge_e": -0.64, "work_function_eV": {"clean": 5.09, "with_it": 5.11}, "d_band_centre_of_the_bonded_atoms_when_clean_eV": -1.17, "largest_move_of_a_slab_atom_Å": 0.17, "wavenumbers_cm-1": "100 122 253", "poses_and_their_eV_above_it_on_the_structures_mesh": [["Cl to 1 Co and 1 Si", 0.0], ["Cl to 2 Si", 0.05], ["Cl to 1 Si", 0.05]], "structure_Å": "Cl1 0.00 0.00 1.81; Co(s) 0.98 1.32 0.08; Si(s) 0.56 -1.03 -0.07"}, "run_times": ["a search for a fragment's poses with the learned potential PET-MAD (91 atoms): 57 s on 16 vCPUs (Intel Xeon).", "relaxations with a learned potential, and not DFT (91 atoms): 5 s on one shared H100.", "rev-vdW-DF2 relaxation of a slab, 4 runs (90 to 91 atoms): 25 to 90 s each on 16 vCPUs (AMD EPYC, Intel Xeon).", "rev-vdW-DF2 single point on a slab, with a search for lower electronic states, 4 runs (90 to 91 atoms): 28 to 362 s each on 16 vCPUs (AMD EPYC).", "r²SCAN+rVV10 single point on a slab, with a search for lower electronic states, 2 runs (90 to 91 atoms): 172 to 234 s each on 16 vCPUs (AMD EPYC, Intel Xeon).", "optB88-vdW single point on a slab, with a search for lower electronic states, 2 runs (90 to 91 atoms): 46 to 83 s each on 16 vCPUs (Intel Xeon).", "RPBE single point on a slab, with a search for lower electronic states, 2 runs (90 to 91 atoms): 41 to 50 s each on 16 vCPUs (AMD EPYC, Intel Xeon).", "rev-vdW-DF2 force constants of an adsorbate by finite differences in the DFT code (91 atoms): 250 s on 16 vCPUs (Intel Xeon)."]}